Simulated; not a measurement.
{"formula": "BiNbO4", "space_group": "Pnna", "property": "surface energy and band edges", "of": {"face": "(1 0 0)", "termination": "2 O, with NbO2 at 0.36 Å beneath it as cut"}, "method": {"name": "r²SCAN on a slab, with HSE06 for the band edges that are marked so", "program": "dft", "known_error": "In our tests on ten faces, ionisation energies were on average 0.4 eV off in HSE06 and 0.8 in r²SCAN, and up to 1.1 and 1.7 too low (MgO), and seven faces' affinities 0.3 and 0.4 eV off on average, and up to 0.9 and 1.2; the surface energy is untested."}, "notes": ["The band edges are the crystal's own, and leave out the face's states in the gap.", "The cut breaks 6.8 Bi–O (2.32 Å) and 6.8 Nb–O (2.18 Å) bonds per nm², for the two new faces together.", "The slab is bare and stoichiometric. A learned potential (PET-OMat) chose its cut and starting positions, from which r²SCAN relaxed it, with its middle held. A reconstruction may have been missed.", "The remaining notes are on the crystal's structure and ground state.", "With spin–orbit coupling a gap in r²SCAN is usually too narrow, so it needn't be nearer the real one than the gap without."], "caution": "Some of these results are doubtful; see the notes after them.", "values": {"surface_energy_J_per_m2": 0.82, "ionisation_energy_eV": 6.91, "electron_affinity_eV": 3.44, "ionisation_energy_hse06_eV": 7.54, "electron_affinity_hse06_eV": 3.19, "gap_at_face_eV": 3.24, "empty_surface_states_below_conduction_bottom_eV": 0.23, "tensile_surface_stress_averaged_over_directions_N_per_m": 1.4, "outer_atoms_move_out_from_slab_middle_A": {"O": {"least": -0.08, "greatest": 0.27}}}, "structure": {"cell": {"a": 5.709, "b": 11.725, "c": 5.017}, "sites": [["Bi", "4c", 0.25, 0, 0.2183], ["Nb", "4d", 0.6514, 0.25, 0.25], ["O", "8e", 0.0826, 0.0985, 0.914], ["O", "8e", 0.1426, 0.6943, 0.0041]], "relaxed_in": "r²SCAN", "starting_structure": "a measured one from the Crystallography Open Database", "slab": {"atoms": 144, "thickness_A": 17.1, "surface_cell": {"a": 5.02, "b": 23.45, "gamma": 90.0}}}, "ground_state": {"method": "r²SCAN", "program": "dft", "energy_above_hull_meV_per_atom": 0, "magnetic_order": "none"}, "notes_on_the_results": {"notes": ["The surface stress isn't converged with thickness: a thinner slab gives 1.7 N/m.", "The values leave out spin–orbit coupling, which takes the crystal's gap from 3.47 to 3.25 eV, and can move both band edges.", "The remaining notes are on the crystal's structure and ground state.", "Without spin–orbit coupling, a wide gap in r²SCAN of an oxide of Bi is typically within about 10% of the measured edge of absorption."]}, "run_times": {"this_property": ["The learned potential PET-OMat, first guess at the structure, which DFT may not use (24 atoms): 9 s on 4 vCPUs (AMD EPYC).", "The learned potential PET-OMat, screening and relaxations of candidate slabs, 3 runs (at most 128 atoms): from 65 s (1 face) to 8.8 min (12 faces) on 16 vCPUs (Intel Xeon), summing to 14 min.", "r²SCAN relaxation in a fixed cell, 6 runs (cell with vacuum): from 33 s (24 atoms, 12 k-points, 6 steps) to 70 min (144 atoms, 6 k-points, 10 steps) on 16 vCPUs, summing to 2.3 h.", "r²SCAN single point, 8 runs (cell with vacuum): from 12 s (24 atoms, 16 k-points) to 6.6 min (144 atoms, 4 k-points) on 16 vCPUs, summing to 15 min.", "r²SCAN single point, 4 runs: from 17 s to 31 s (both of those: 24 atoms, 48 k-points) on 4 vCPUs, summing to 91 s.", "r²SCAN single point with band energies, 3 runs (cell with vacuum): from 47 s (48 atoms, 16 k-points, bands at 38 k-points) to 18 min (144 atoms, 6 k-points, bands at 17 k-points) on 16 vCPUs, summing to 36 min.", "r²SCAN single point with band energies, 2 runs (24 atoms, bands at 1 k-point): 17 s (18 k-points) and 19 s (24 k-points) on 4 vCPUs (AMD EPYC).", "HSE06 single point with band energies (24 atoms, 18 k-points, bands at 4 k-points): 65 s on 16 vCPUs (AMD EPYC).", "HSE06 single point (96 atoms, 2 k-points, cell with vacuum): 45 min on 32 vCPUs (AMD EPYC).", "HSE06 single point, 2 runs (cell with vacuum): 1.9 min (24 atoms, 9 k-points) and 89 min (96 atoms, 3 k-points) on 16 vCPUs (AMD EPYC).", "Together these used 102 vCPU-hours.", "These runs were for 3 cuts of its faces together."]}}